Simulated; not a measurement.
{"formula": "PtSe2", "space_group": "P-3m1", "property": "relaxed structure and ground state", "method": {"name": "r²SCAN-L", "program": "VASP 6.6.1", "in_general": "The crystal is relaxed with density functional theory in VASP, a plane-wave PAW code, using r²SCAN-L, a meta-GGA functional that takes the density's Laplacian in place of the orbitals' kinetic energy, with spin. DFT starts from a learned potential's guess (PET-MAD or PET-OMat) where that lies near the starting structure, and from the starting structure too where the guess goes far. A few collinear magnetic orders are tried wherever a moment survives, and the relaxation keeps the starting symmetry unless such an order lowers it. All this is at 0 K, for perfectly ordered crystals, without zero-point energy, spin–orbit coupling, a Hubbard U or long-range dispersion forces. VASP gives the energies, forces and stresses, and our own optimiser moves the atoms and the cell, with the stress corrected for the finite cutoff. With moments it converges badly in VASP at these settings. In our tests on 16 small magnets a tenth of its runs failed, and only four crystals had a result after four or more hours on 16 CPUs. Four elements that it doesn't take here converged in it to energies that seem too low by over 0.1 eV per atom, and a compound could do the same.", "caveats": ["In our tests this functional took one or more elements, which it isn't run on, to energies that seem too low by over 0.1 eV per atom. A compound could do the same."]}, "structure": {"cell": {"a": 3.737, "c": 5.771}, "sites": [["Pt", "1a", 0, 0, 0], ["Se", "2d", "1/3", "2/3", 0.2297]], "relaxed_in": "r²SCAN-L", "starting_structure": "a measured one from the Crystallography Open Database", "before_relaxation": {"space_group": "P-3m1", "cell": {"a": 3.731, "c": 5.072}, "sites": [["Pt", "1a", 0, 0, 0], ["Se", "2d", "1/3", "2/3", 0.25]]}}, "values": {"volume_Å3_per_atom": 23.27, "density_g_per_cm3": 8.4, "formation_energy_eV_per_atom": -0.419, "band_gap_eV": 0.41, "least_direct_gap_eV": 0.71, "magnetic_order": "none"}, "measured": ["Measured at an unlisted temperature: a = 3.731 Å and c = 5.072 Å (Zeitschrift für Physikalische Chemie, Abteilung B: Chemie der Elementarprozesse, Aufbau der Materie 2, 349, 1929; COD 1539198). Cells that old were often given in kX units, and so may be 0.2% too short. The relaxed volume is 14.2% larger. In the measured cell, the relaxed fractional coordinates put every atom within 0.11 Å of its measured place."], "notes_on_the_results": {"notes": ["Relaxed PtSe₂: space group P-3m1, 3 atoms in the primitive cell, 23.27 Å³ per atom, 8.40 g/cm³", "Neighbours: Pt has 6 Se at 2.53 Å [PtSe₆ octahedron, angles 85 to 95°]. Se has 3 Pt at 2.53 Å. The shortest Pt–Pt distance is 3.74 Å.", "The strongest bonds, judged by their lengths, form layers, and the shortest contact between those is Se–Se at 3.79 Å.", "Formation energy: −0.419 eV per atom, from fcc Pt (space group Fm-3m) and trigonal Se (space group P3_121).", "Magnetism: no moments survive from a start with parallel spins.", "Band gap (r²SCAN-L): 0.41 eV, indirect, from a point near k = (0, 0.09, 0.02) to a point near k = (0, 0.27, 0.32). The least direct gap is 0.71 eV, at a point near k = (0, 0.25, 0.28). Here k is in the reciprocal axes of the conventional cell."]}, "run_times": {"this_calculation": ["VASP, r²SCAN-L single point, 2 runs (3 atoms): 41 s (100 k-points, spin-polarised, light settings) and 49 s (384 k-points) on 4 vCPUs (AMD EPYC).", "The learned potential PET-OMat, finite-difference Hessian to precondition DFT's relaxation, 2 runs (3 atoms): 9 to 11 s each on 4 vCPUs (AMD EPYC).", "VASP, r²SCAN-L relaxation, 2 runs (3 atoms): 2.4 min (320 k-points, 3 steps) and 2.9 min (144 k-points, 5 steps) on 4 vCPUs (AMD EPYC).", "VASP, r²SCAN-L single point with band energies, 2 runs (3 atoms, 320 k-points): 60 s (bands at 37 k-points) and 2.2 min (bands at 273 k-points) on 4 vCPUs (AMD EPYC).", "Together these used 42 vCPU-minutes."]}}